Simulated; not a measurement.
{"formula": "Ba2ScO3F", "space_group": "I4mm", "property": "electronic permittivity and Born charges", "method": {"name": "HSE06 perturbation theory, with the ions held, on the structure from r²SCAN", "program": "dft", "known_error": "In our tests of HSE06 on 19 crystals without moments, the electronic permittivity was typically 2% from the measured one, and at worst 35% too low."}, "notes": ["The indices and the reflectance, at normal incidence, hold well below the gap and above the vibrations, and the polarisability is by Clausius and Mossotti's relation. A single permittivity is a mean over directions, and the single index and the reflectance follow from the mean electronic permittivity. The principal indices are listed lowest first, and the birefringence is their spread.", "Tensors have x along a and y in the plane of a and b, and a Born tensor is that of the atom at its site's listed position, with a row for each direction of the field. An element's sites are numbered in the structure's order.", "The structure's stability wasn't tested in HSE06.", "The remaining notes are on the crystal's structure and ground state.", "The gap in r²SCAN is typically 20 to 30% too narrow, by our tests."], "structure": {"cell": {"a": 4.148, "c": 13.523}, "sites": [["Ba", "2a", 0, 0, 0], ["Ba", "2a", 0, 0, 0.275], ["Sc", "2a", 0, 0, 0.6258], ["O", "2a", 0, 0, 0.4764], ["O", "4b", 0, 0.5, 0.1447], ["F", "2a", 0, 0, 0.8036]], "relaxed_in": "r²SCAN", "starting_structure": "a calculated one from the Materials Project"}, "values": {"electronic_permittivity": 3.48, "refractive_index": 1.87, "principal_refractive_indices": [1.842, 1.877, 1.877], "birefringence": 0.034, "reflectance_below_the_gap": 0.091, "electronic_polarisability_Å3_per_formula_unit": 12.6, "electronic_permittivity_tensor": [[3.52, 0, 0], [0, 3.52, 0], [0, 0, 3.39]], "born_charges_e": [{"site": "Ba1", "mean": 2.57, "tensor": [[2.63, 0, 0], [0, 2.63, 0], [0, 0, 2.45]]}, {"site": "Ba2", "mean": 2.68, "tensor": [[2.42, 0, 0], [0, 2.42, 0], [0, 0, 3.19]]}, {"site": "Sc", "mean": 3.6, "tensor": [[4.0, 0, 0], [0, 4.0, 0], [0, 0, 2.81]]}, {"site": "O1", "mean": -2.38, "tensor": [[-2.07, 0, 0], [0, -2.07, 0], [0, 0, -3.01]]}, {"site": "O2", "mean": -2.5, "tensor": [[-3.37, 0, 0], [0, -2.36, 0], [0, 0, -1.78]]}, {"site": "F", "mean": -1.46, "tensor": [[-1.25, 0, 0], [0, -1.25, 0], [0, 0, -1.88]]}]}, "ground_state": {"method": "r²SCAN", "program": "dft", "energy_above_hull_meV_per_atom": 0, "magnetic_order": "none"}, "run_times": {"this_property": ["HSE06 single point (7 atoms, 32 k-points): 8 s on 16 vCPUs (AMD EPYC).", "HSE06 DFPT permittivity and Born charges with their ground state (7 atoms, 32 k-points, further k-points of its own for the field's response): 29 s on 16 vCPUs (AMD EPYC).", "Together these used 9.9 vCPU-minutes."]}}